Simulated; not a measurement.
{"formula": "YGaO3", "space_group": "Pnma", "property": "point defect", "of": {"defect": "N on O's site", "site": ["O", "8d", 0.197, 0.5543, 0.6952]}, "method": {"name": "HSE06 supercell at one k-point, with the atoms held where r²SCAN left them after a search in PBEsol, and corrected for its size", "program": "VASP 6.6.1, with our DFT code for the band gap and the permittivities, and pydefect 0.10.1 for the correction", "known_error": "Only two deep acceptors' levels were checked, which were 0.06 and 0.13 eV deeper than measured."}, "notes": ["Only the nearest neighbours are listed, so longer bonds may be left out.", "The remaining notes are on the crystal's structure and ground state.", "The gap in r²SCAN is typically 20 to 30% too narrow, by our tests."], "caution": "Some of these results are doubtful; see the notes after them.", "values": {"host_band_gap_eV": 5.82, "stable_charges": [3, 1, 0, -1], "further_charges_may_be_stable": true, "transition_levels": [{"charges": "+3/+1", "above_valence_band_eV": 1.62, "below_conduction_band_eV": 4.2}, {"charges": "+1/0", "above_valence_band_eV": 1.68, "below_conduction_band_eV": 4.13}, {"charges": "0/-1", "above_valence_band_eV": 2.28, "below_conduction_band_eV": 3.54}]}, "structure": {"cell": {"a": 5.536, "b": 7.545, "c": 5.256}, "sites": [["Y", "4c", 0.0671, 0.25, 0.4821], ["Ga", "4a", 0, 0, 0], ["O", "4c", 0.4651, 0.25, 0.6057], ["O", "8d", 0.197, 0.5543, 0.6952]], "relaxed_in": "r²SCAN", "starting_structure": "a calculated one from the Materials Cloud three-dimensional crystals database, as copied in the data set Massive Atomic Diversity"}, "ground_state": {"method": "r²SCAN", "program": "our DFT code", "energy_above_hull_meV_per_atom": 31, "magnetic_order": "none"}, "notes_on_the_results": {"notes": ["Charges from +3 to −1 were calculated, in a supercell of 80 atoms whose images lie 10.5 Å apart. There, at one mean-value k-point, away from Γ, VASP relaxed 17 defect structures with PBEsol, and then, with r²SCAN, the best at each charge that the defect held. A relaxation stops, often at its first step in the second functional, once it is predicted to gain under 4 meV more in the first or 8 meV in the second, and that gain is counted. One that runs out of steps may have up to 50 meV left. The size correction (after Kumagai and Oba) uses a static permittivity of 17.5 to 19.9 by axis. Of two sites it is on the one that is lowest at a charge of −1, by 0.10 eV in PBEsol. Its other charges were started only there, and on another site its levels may differ.", "VASP then ran HSE06 on five of the defect's structures and on the perfect cell, with the atoms held. Those are the states that were stable in r²SCAN or might become so, and the hybrid hasn't tested any other charge. The valence-band top is the perfect cell's highest level, moved by r²SCAN's step from its k-point to the true top, and the gap of 5.8 eV is HSE06's by our DFT code.", "As the Fermi level rises through the gap, the defect's charge goes from +3 to +1, then 0, then −1. (+3/+1) lies 1.62 eV above the valence-band top and 4.20 eV below the conduction-band bottom. It takes more than one electron at once, but there the charge +2 lies 0.02 eV higher, so near that a negative U isn't shown. (+1/0) lies 1.68 eV above the valence-band top and 4.13 eV below the conduction-band bottom. (0/−1) lies 2.28 eV above the valence-band top and 3.54 eV below the conduction-band bottom.", "Counting from the valence-band top, the study from r²SCAN's energies, in the same gap, has (+3/+2) at 1.41 eV; (+2/0) at 1.54 eV; (0/−1) at 2.38 eV.", "At a charge of −1, it has 2 Ga at 1.94 Å and 3 Y at 2.24 to 2.55 Å, where O had 2 Ga at 1.98 to 2.01 Å and 3 Y at 2.28 to 2.65 Å. At a charge of 0, with one unpaired electron and 69% of the atoms' spin on one N, it has 2 Ga at 2.00 Å and 3 Y at 2.37 to 2.63 Å, where O had 2 Ga at 1.98 to 2.01 Å and 3 Y at 2.28 to 2.65 Å. At a charge of +1, it has 1 O at 1.58 Å, 2 Ga at 2.07 to 2.12 Å and 2 Y at 2.29 to 2.36 Å, where O had 2 Ga at 1.98 to 2.01 Å and 3 Y at 2.28 to 2.65 Å (of which 1 Y is now 3.26 Å away), and lies 0.6 Å off the site, and one O atom has moved 0.8 Å towards the defect's site. At a charge of +3, it has 2 O at 1.48 Å and 2 Y at 2.25 to 2.31 Å, where O had 2 Ga at 1.98 to 2.01 Å and 3 Y at 2.28 to 2.65 Å (of which 1 Y is now 4.04 Å away and 2 Ga are now 2.50 to 3.11 Å away), and lies 1.5 Å off the site.", "At a charge of +2, HSE06 leaves a force of 1.2 eV/Å, net of any in the perfect cell, on an atom of a localised state that misses being stable by 0.02 eV, so that state might gain up to some tenths of an eV by relaxing.", "HSE06 often makes so wide a gap too narrow, by a few tenths of an eV or, in the widest, by over 2 eV, so levels may lie further from one edge or both than is given, and one just inside the true gap may be missed."]}, "run_times": {"this_property": ["Our DFT code, r²SCAN single point (20 atoms, 54 k-points): 10 s on 4 vCPUs (AMD EPYC).", "Our DFT code, HSE06 single point with band energies (20 atoms, 24 k-points, bands at 2 k-points): 43 s on 16 vCPUs (AMD EPYC).", "Our DFT code, r²SCAN single point with band energies (20 atoms, 96 k-points, bands at 4 k-points): 16 s on 4 vCPUs (AMD EPYC).", "Our DFT code, r²SCAN DFPT Γ-point phonons, permittivity and Born charges with their ground state (20 atoms, 54 k-points, further k-points of its own for the field's response): 30 s on 16 vCPUs (AMD EPYC).", "pydefect, finite-size charge corrections, 22 runs: 2 to 3 s each on 4 vCPUs, summing to 55 s.", "Its runs, timed or not, include those on the perfect crystal, and the semilocal search for the defect's structures."]}}